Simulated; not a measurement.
{"formula": "GeSi3", "space_group": "P-4m2", "property": "a dopant's or impurity's charge states, levels and formation energy", "of": {"defect": "interstitial Ar"}, "series": ["Guests between the atoms in GeSi3 (P-4m2)", "Ar between the atoms in different crystals"], "results": {"r²SCAN": {"method": {"name": "r²SCAN supercell at one k-point, searched from several starting structures in PBEsol, corrected for its size, and set against HSE06's band edges, with the energies of the states that are stable or nearly so from a larger supercell of 96 atoms at four k-points", "program": "VASP 6.6.1 for the supercells and the alignment of the band edges, and our DFT code for the host's permittivities, gap in HSE06 and competing phases, with our own scripts for the search, the relaxations and the size correction", "known_error": "As it's run here, against 10 measured levels of interstitials (all in Si or Ge), this method was 0.08 eV off on average, or 7% of the gap (18% at worst), where guessing mid-gap is 27% off. Any that it didn't find in the gap (2) count as at its edge. That passed our mark. For impurities of all sorts it missed our pass mark in Ge, since it lacked over a fifth of the levels and it often mistook the change from one guest to another: 29 levels were 24% of the gap off on average, and mostly too high. The tests of the method as it's run here weren't blind: the calculation, and our rules for which values count, were refined after results on those cases had been seen, though nothing was fitted to them. Formation energies were checked only for 8 interstitial 3d metals in Si, and were 0.43 eV (16%) from measured ones on average, and mostly too low.", "formation_energies": "They are VASP's, all lowered by 0.03 eV, which is our DFT code's difference from it on single points at a charge of 0, each with its own elements. That is because VASP's PAW files here are lighter."}, "values": {"host_band_gap_in_HSE06_eV": 0.92, "stable_charges": [0], "transition_levels": [], "formation_energy_with_fermi_level_at_valence_band_top_eV": {"0": 6.14}, "formation_energy_with_fermi_level_in_mid_gap_eV": 6.14, "growth_for_these_energies": {"favours_the_defect": "most", "chemical_potentials_from_elements_at_0_K_eV": {"Ar": 0.0}, "in_equilibrium_with": ["elemental Ar"]}}, "bader_charges": {"method": "Bader's partition of r²SCAN's density in our DFT code, on VASP's structures and spins, in units of e. They are usually much smaller than formal charges.", "doubt": "For this defect, or for many in silicon, our DFT code warned of the partition, or left some electrons in basins without a nucleus. So all these charges may be far off.", "by_the_cell's_charge": {"0": {"guest": -0.22, "nearest_neighbours": [{"element": "Ge", "count": 4, "mean_charge": -0.3, "in_the_perfect_crystal": -0.37}, {"element": "Si", "count": 6, "mean_charge": 0.08, "in_the_perfect_crystal": 0.12}]}}}, "second_code": {"method": "Our DFT code repeated the stable states in r²SCAN as single points on VASP's structures and spins, with its own PAW files and its own energies of the elements. It then searched each for a lower electronic state, with the spin free and the atoms held. The structures, the band edges, any change in a larger supercell and any hydrogen-like estimate are taken from the first calculation, so those aren't checked.", "formation_energy_from_the_elements_in_mid_gap": {"VASP_eV": 6.17, "dft_eV": 6.14, "difference_as_percent": -0.5}, "search_by_charge": {"0": "It found no state more than 0.05 eV lower."}}}, "HSE06": {"method": {"name": "HSE06 supercell at one k-point, with the atoms relaxed from where r²SCAN left them after a search in PBEsol, and corrected for its size, with r²SCAN's changes of energy in a larger supercell of 96 atoms at four k-points", "program": "Our DFT code, after the semilocal runs in VASP 6.6.1, with our own scripts for the search, the relaxations and the size correction", "known_error": "As it's run here, against 9 measured levels of interstitials (all in Si or Ge), this method was 0.13 eV off on average, or 12% of the gap (28% at worst), where guessing mid-gap is 26% off. Any that it didn't find in the gap (2) count as at its edge. That missed our pass mark, since it lacked over a fifth of the levels. It gave no value for 1 more. For impurities of all sorts it missed our pass mark in Ge, since it lacked over a fifth of the levels and it often mistook the change from one guest to another: 30 levels were 24% of the gap off on average, and mostly too high. The tests of the method as it's run here weren't blind: the calculation, and our rules for which values count, were refined after results on those cases had been seen, though nothing was fitted to them."}, "values": {"host_band_gap_eV": 0.91, "stable_charges": [0], "transition_levels": []}}, "DD-RSH-CAM": {"method": {"name": "DD-RSH-CAM supercell at one k-point, with the atoms relaxed from where r²SCAN left them after a search in PBEsol, and corrected for its size, with r²SCAN's changes of energy in a larger supercell of 96 atoms at four k-points", "program": "Our DFT code, after the semilocal runs in VASP 6.6.1, with our own scripts for the search, the relaxations and the size correction", "known_error": "As it's run here, against 9 measured levels of interstitials (all in Si or Ge), this method was 0.23 eV off on average, or 20% of the gap (54% at worst), and mostly too high, where guessing mid-gap is 26% off. Any that it didn't find in the gap (2) count as at its edge. That missed our pass mark, since it lacked over a fifth of the levels. It gave no value for 1 more. For impurities of all sorts it missed our pass mark in Ge, since it lacked over a fifth of the levels and it often mistook the change from one guest to another: 30 levels were 23% of the gap off on average, and mostly too high. The tests of the method as it's run here weren't blind: the calculation, and our rules for which values count, were refined after results on those cases had been seen, though nothing was fitted to them."}, "values": {"host_band_gap_eV": 0.86, "stable_charges": [0], "transition_levels": []}}}, "agreement": "The functionals r²SCAN, HSE06 and DD-RSH-CAM agree that this defect stays neutral, with no donor or acceptor level. These results aren't independent: the hybrids start from r²SCAN's structures and spins, or from each other's, and try no other charge, and r²SCAN takes HSE06's band edges.", "formation_energy_from_the_elements_in_mid_gap": {"about": "The guest comes from its element at 0 K, and any atom that it replaces returns to its own, so no compound limits their chemical potentials. The Fermi level is in the middle of HSE06's gap, and each method has its own lowest charge there. The elements have r²SCAN's structures and magnetic orders in each method, but for weak moments and moves worth under 0.05 eV, and any change that r²SCAN found in a larger supercell is added in each. Unless it's noted otherwise, the r²SCAN and rev-vdW-DF2 values are VASP's, shifted by our DFT code's difference from it on single points in r²SCAN. The HSE06 value comes from the same code and supercells as its levels, with no dispersion forces. The rev-vdW-DF2 value comes from single points in VASP on r²SCAN's structures and spins, at each charge within 0.5 eV of the lowest in r²SCAN. HSE06's and rev-vdW-DF2's formation energies haven't been checked against measurements.", "r²SCAN": {"program": "VASP, shifted towards our DFT code", "charge": 0, "energy_eV": 6.14}, "HSE06": {"program": "our DFT code", "charge": 0, "energy_eV": 6.07, "by_charge_with_fermi_level_at_valence_band_top_eV": {"0": 6.07}}, "rev-vdW-DF2": {"program": "VASP, shifted towards our DFT code", "charge": 0, "energy_eV": 5.51}, "agreement": {"on_the_sign": "they agree", "spread_eV": 0.63, "spread_as_percent_of_the_mean_size": 11}}, "explaining_quantities": {"about": "These are for the first supercell, and the charges that came out stable, except those whose energy is only an estimate. Each functional relaxes from the last one's structure, and stops once it's predicted to gain under 8 meV more (16 in r²SCAN, after its first step), so distances may be a few hundredths of an Å off its own minimum, or still the last one's. One k-point can split bonds that should be equal, by as much as 6% for a soft centre in a narrow gap, and so a splitting of that size doesn't show a real distortion. A guest's move off its site may be false too. Orbitals are Kohn–Sham ones at the supercell's one k-point, which misses the band edges, and count from that functional's own valence-band top with no correction for the cell's charge, so they aren't transition levels. The nearest atoms needn't all be bonded.", "host_band_edges_on_r²SCAN's_structure_with_the_mean_potentials_aligned": {"r²SCAN": {"valence_band_top_eV": 0.0, "conduction_band_bottom_eV": 0.57}, "HSE06": {"valence_band_top_eV": -0.23, "conduction_band_bottom_eV": 0.69}}, "host_static_permittivity_in_r²SCAN_principal_values": [12.4, 12.4, 12.4], "r²SCAN": {"moments_and_shares": "within VASP's atomic spheres", "by_charge": {"0": {"no_atom_moved_in_this_functional": true, "nearest_atoms_Å": {"Si": [2.55, 2.56, 2.57, 2.58, 2.81, 2.85], "Ge": [2.82, 2.83, 2.83, 2.84]}, "largest_move_of_a_host_atom_Å": 0.18, "the_cell's_moment_μB": 0, "highest_filled_orbital": {"eV": -0.22, "percent_on_the_guest": 1}, "lowest_empty_orbital": {"eV": 1.08, "percent_on_the_guest": 0}}}}, "HSE06": {"moments_and_shares": "Hirshfeld's and Voronoi's, in our DFT code", "by_charge": {"0": {"nearest_atoms_Å": {"Si": [2.55, 2.56, 2.56, 2.57, 2.82, 2.85], "Ge": [2.83, 2.83, 2.84, 2.85]}, "largest_move_of_a_host_atom_Å": 0.17, "the_cell's_moment_μB": 0, "highest_filled_orbital": {"eV": -0.26, "percent_on_the_guest": 1}, "lowest_empty_orbital": {"eV": 1.46, "percent_on_the_guest": 1}}}}, "DD-RSH-CAM": {"moments_and_shares": "Hirshfeld's and Voronoi's, in our DFT code", "by_charge": {"0": {"no_atom_moved_in_this_functional": true, "nearest_atoms_Å": {"Si": [2.55, 2.56, 2.57, 2.58, 2.81, 2.85], "Ge": [2.82, 2.83, 2.83, 2.84]}, "largest_move_of_a_host_atom_Å": 0.18, "the_cell's_moment_μB": 0, "highest_filled_orbital": {"eV": -0.25, "percent_on_the_guest": 1}, "lowest_empty_orbital": {"eV": 1.4, "percent_on_the_guest": 1}}}}}, "structure": {"host": {"relaxed_in": "r²SCAN", "relaxed_by": "our DFT code", "cell": {"a": 3.886, "c": 5.493}, "sites": [["Ge", "1a", 0, 0, 0], ["Si", "1c", 0.5, 0.5, 0.5], ["Si", "2g", 0, 0.5, 0.2549]], "starting_structure": "an ordered model of a disordered alloy, made by putting other elements into a structure from the Materials Project or the Crystallography Open Database and relaxing it with the learned potential PET-OMat"}, "defect_in_r²SCAN": {"supercell_vectors_Å": [[-3.886, -7.771, -5.493], [3.886, -7.771, 5.493], [-7.771, 3.886, 5.493]], "the_16_nearest_atoms_from_the_guest_by_charge_Å": {"0": [["Si", 0.0, 2.07, -1.5], ["Si", 0.0, -2.09, -1.49], ["Si", -2.08, -0.02, 1.51], ["Si", 2.08, 0.0, 1.52], ["Si", -0.01, -0.02, -2.81], ["Ge", 2.0, -2.0, 0.03], ["Ge", 2.0, 1.99, 0.01], ["Ge", -2.01, 1.99, 0.01], ["Ge", -2.0, -2.02, 0.02], ["Si", 0.01, 0.0, 2.85], ["Si", 1.95, -0.02, -4.09], ["Si", -1.96, -0.02, -4.09], ["Si", 1.93, 3.88, 1.41], ["Si", 0.03, 1.95, 4.13], ["Si", 0.01, -1.96, 4.13], ["Si", 3.91, -1.95, -1.37]]}}}, "notes": {"on all the methods": ["Charges from +2 to −2 were calculated, in a supercell of 48 atoms whose images lie 10.3 Å apart. There, at one mean-value k-point, away from Γ, VASP relaxed 29 defect structures with PBEsol, and then, with r²SCAN, the best at each charge that the defect held. A relaxation stops, often at its first step in the second functional, once it is predicted to gain under 4 meV more in the first or 8 meV in the second (16 after its first step), and that gain is counted. One that runs out of steps may have up to 50 meV left. The size correction (after Kumagai and Oba) uses a static permittivity of 12.4. Of the structures in PBEsol, 12 began from random places, at a charge of 0. Where PBEsol left other forms near the best there, the lowest few were relaxed in r²SCAN too. That stage found no clearly lower state that is counted.", "Only its likeliest places and some random ones were calculated, so a lower one may have been missed.", "A guest that takes a host atom's site, and leaves that atom between the others, can count as this defect too, but the search often misses such forms. The values aren't compared with those of the two as separate defects, which may cost less.", "Only the nearest neighbours are listed, so longer bonds may be left out.", "Every value leaves out spin–orbit coupling, which in r²SCAN narrows the host's gap by 0.04 eV (7%).", "The host was relaxed with its symmetry kept. On a coarser k-mesh that both codes took, VASP's gap with the supercell's PAW files differs from our DFT code's in HSE06 by +0.010 eV (+1.1%), and in DD-RSH-CAM by +0.031 eV (+3.5%).", "DD-RSH-CAM's share of exact exchange comes from the electronic permittivity in r²SCAN, and wasn't made self-consistent. Fitted to the screening in the random-phase approximation on r²SCAN's bands, its inverse range is 1.23 Å⁻¹.", "The search can still miss a lower structure. In 91 settled defects of a random sample, twelve further random starting structures at each charge that they held lowered the least energy at some Fermi level by over 0.1 eV in 11, in r²SCAN's first supercell. The median of those falls was 0.4 eV (17% of the gap), and the largest 1.9 eV. Counting unstable charges too, 27 of 424 states fell by over 0.1 eV. This record's values include no such further random structures.", "To scale any error here, 0.1 eV is 11% of this crystal's gap in HSE06. The tests and other runs of ours that the methods' notes cite mostly used earlier builds of the programs."], "on r²SCAN": ["Aligned by the mean electrostatic potential, HSE06's valence-band top lies 0.23 eV below r²SCAN's, and its conduction-band bottom 0.12 eV above r²SCAN's, whose gap is 0.57 eV with the supercell's settings. Unless it is said below, a deep level stays put while those edges move, so its depth changes by that edge's shift.", "With r²SCAN, VASP also relaxed the states that are stable or nearly so in a larger supercell, of 96 atoms whose images lie 13.5 Å apart, and corrected them likewise. That changed their energies by +0.02 eV at 0. In that cell they and the perfect crystal were last relaxed with four k-points in place of one, which by itself changed their energies by up to 0.01 eV. The results include those changes, while the structures are the first cell's. Any other charge takes the change of the nearest one that was repeated. Counting from the valence-band top, the first cell alone gave no level in the gap.", "The defect is neutral at every Fermi level, with no level in the gap.", "At a charge of 0, it has 6 Si at 2.55 to 2.85 Å and 4 Ge at 2.83 Å.", "The chemical potentials rest on energies at 0 K in r²SCAN, by our DFT code, of the elements, the host and any competing phases, each relaxed within its symmetry and searched for lower magnetic states in small cells. Those phases were picked from lists of known and predicted crystals by earlier calculations and learned potentials' estimates, so one may have been missed. Unmeasured cells that seem to be only the host with a little of the guest weren't counted."], "on HSE06": ["Our DFT code then relaxed the perfect cell and one of the defect's structures in HSE06, on the same lattice. The perfect cell's atoms hardly moved. The valence-band top and the gap of 0.91 eV are HSE06's by our DFT code for the crystal's own cell, whose atoms were relaxed likewise, but on a k-mesh and with its symmetry kept. That narrowed the gap by 0.01 eV.", "At each structure's end our DFT code searched for a lower electronic state, with the net spin free. The atoms were held in that search, so it can miss a state that is lower only once they have moved. For the states that count it found none more than 0.03 eV lower.", "With r²SCAN, VASP also relaxed the states that are stable or nearly so in a larger supercell, of 96 atoms whose images lie 13.5 Å apart, and corrected them likewise. That changed their energies by +0.02 eV at 0. In that cell they and the perfect crystal were last relaxed with four k-points in place of one, which by itself changed their energies by up to 0.01 eV. HSE06 wasn't run in that cell, and its energies at those charges are given the same changes. Any other charge takes the change of the nearest one that was repeated.", "The defect is neutral at every Fermi level, with no level found in the gap. No positive state was found to be stable in the gap. No negative state was found to be stable in the gap.", "Counting from the valence-band top, the study from r²SCAN's energies, in HSE06's gap of 0.92 eV on r²SCAN's structure, has no level in the gap.", "At a charge of 0, it has 6 Si at 2.55 to 2.85 Å and 4 Ge at 2.84 Å.", "The defect's own relaxation in HSE06 gained 0.00 eV at 0."], "on DD-RSH-CAM": ["Our DFT code then relaxed the perfect cell and one of the defect's structures in DD-RSH-CAM, on the same lattice. The perfect cell's atoms hardly moved. The valence-band top and the gap of 0.86 eV are DD-RSH-CAM's by our DFT code for the crystal's own cell, whose atoms were relaxed likewise, but on a k-mesh and with its symmetry kept. That narrowed the gap by 0.03 eV. DD-RSH-CAM's share of exact exchange falls from 100% at short range to 8% at long range, which is the inverse of the crystal's electronic permittivity, and is half way between at 0.4 Å.", "At each structure's end our DFT code searched for a lower electronic state, with the net spin free. The atoms were held in that search, so it can miss a state that is lower only once they have moved. For the states that count it found none more than 0.03 eV lower.", "With r²SCAN, VASP also relaxed the states that are stable or nearly so in a larger supercell, of 96 atoms whose images lie 13.5 Å apart, and corrected them likewise. That changed their energies by +0.02 eV at 0. In that cell they and the perfect crystal were last relaxed with four k-points in place of one, which by itself changed their energies by up to 0.01 eV. DD-RSH-CAM wasn't run in that cell, and its energies at those charges are given the same changes. Any other charge takes the change of the nearest one that was repeated.", "The defect is neutral at every Fermi level, with no level found in the gap. No positive state was found to be stable in the gap. No negative state was found to be stable in the gap.", "Counting from the valence-band top, the study from r²SCAN's energies, in HSE06's gap of 0.9 eV, has no level in the gap.", "At a charge of 0, it has 6 Si at 2.55 to 2.85 Å and 4 Ge at 2.83 Å.", "The defect's own relaxation in DD-RSH-CAM gained 0.00 eV at 0."]}, "run_times": ["HSE06 single point, with a search for lower states, in our DFT code (48 atoms): 103 s on 8 vCPUs (Intel Xeon).", "HSE06 relaxation, with a search for lower states, in our DFT code, 2 runs (48 to 49 atoms): 117 to 370 s each on 8 vCPUs (Intel Xeon).", "HSE06 band edges of the host in our DFT code, 2 runs (4 atoms): 7 to 33 s each on 16 vCPUs (Intel Xeon).", "HSE06 relaxation of the host's own cell in our DFT code (4 atoms): 11 s on 8 vCPUs (Intel Xeon).", "DD-RSH-CAM single point, with a search for lower states, in our DFT code (48 atoms): 131 s on 8 vCPUs (Intel Xeon).", "DD-RSH-CAM relaxation, with a search for lower states, in our DFT code, 2 runs (48 to 49 atoms): 64 to 117 s each on 8 vCPUs (AMD EPYC, Intel Xeon).", "DD-RSH-CAM band edges of the host in our DFT code, 2 runs (4 atoms): 8 to 38 s each on 16 vCPUs (Intel Xeon).", "DD-RSH-CAM relaxation of the host's own cell in our DFT code (4 atoms): 11 s on 8 vCPUs (AMD EPYC).", "HSE06 single point of a reference in our DFT code (1 atoms): 5 s on 8 vCPUs (AMD EPYC).", "r²SCAN single point, with a search for lower states, in our DFT code, 2 runs (48 to 49 atoms): 25 to 78 s each on 8 vCPUs (AMD EPYC, Intel Xeon).", "r²SCAN single point of a reference in our DFT code (1 atoms): 5 s on 8 vCPUs (AMD EPYC)."]}